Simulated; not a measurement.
{"formula": "LuNi4Au", "space_group": "F-43m", "property": "magnetic ground state among collinear orders", "method": {"name": "r²SCAN", "program": "dft", "known_error": "On metals of V to Ni other than oxides and halides in our tests, it told rightly whether a magnet has a net moment or is an antiferromagnet in 82 of 96, made strong magnets' net moments 14% too large on average, and gave moments to 13 of 22 that have no magnetic order. Its competing phases and elements may have used one too. Put on one zero, their energies agreed within 0.13 meV per atom in nine of ten, but about one magnetic run in fifty ended in another state."}, "notes": ["The moments are spins alone, and a site's is that within a sphere whose radius is about 0.4 of its atom's shortest bond.", "The values with spin–orbit coupling rest on a further run, with no atom moved and the spins started along c. All the others leave it out.", "Moments that are too large can reverse the polarisation's sign, as they do in iron.", "In our tests r²SCAN made most magnetic metals' net moments too large, a few by over half. A weak moment can be several times too large, and even a large one may not be real."], "caution": "Some of these results are doubtful; see the notes after them.", "values": {"magnetic_order": "ferromagnetic", "kind_of_order_is_decided_in_this_method": true, "net_moment_μB_per_formula_unit": 1.29, "magnetisation_T": 0.19, "site_moments_μB": {"Lu": -0.06, "Ni": 0.39}, "spin_polarisation_at_fermi_level_percent": -66, "with_spin_orbit": {"sizes_of_spin_moments_μB": {"Ni": 0.3}, "net_spin_moment_μB_per_formula_unit": 0.98}, "without_it_on_the_same_k_points": {"sizes_of_spin_moments_μB": {"Ni": 0.3}, "net_spin_moment_μB_per_formula_unit": 0.96}, "list_of_orders": [{"order": "parallel spins", "energy_meV_per_magnetic_atom": 0}, {"order": "no moments", "energy_meV_per_magnetic_atom": 1.4}]}, "structure": {"cell": {"a": 6.855}, "sites": [["Lu", "4a", 0, 0, 0], ["Ni", "16e", 0.6242, 0.6242, 0.6242], ["Au", "4c", 0.25, 0.25, 0.25]], "relaxed_in": "r²SCAN", "starting_structure": "a calculated one from the Materials Project"}, "ground_state": {"method": "r²SCAN", "program": "dft", "energy_above_hull_meV_per_atom": 4}, "notes_on_the_results": {"notes": ["By their coarse meshes of k-points, the list's energies can be several meV off.", "The polarisation is averaged over about 0.1 eV, and is negative since it favours the minority spin.", "DFT often gives a metal weak moments that the real one lacks, so this one's may not be real.", "This is the lowest state found from nine collinear starts. The list's distances and energies, per Ni, are from rougher runs with fewer k-points, on the structure relaxed from parallel spins. With the two compared states relaxed and with the full k-points, the best other state lies 6.1 meV per Ni higher.", "Its states at the Fermi level have no value with spin–orbit coupling, since the ground state and the further runs with it and without it don't all have the same net moment, which may or may not be the coupling's doing."]}}